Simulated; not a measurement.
{"formula": "HfZrRh", "space_group": "P4/nmm", "property": "optical response and colour of a metal", "method": {"name": "r²SCAN", "program": "dft", "known_error": "In our tests on 21 metals, its reflectance near 633 nm missed the measured one by 4 percentage points in the median, but by 19 to 28 in copper, TiN and AuAl₂, and in an earlier test by 38 in VN."}, "notes": ["The spectrum is that of independent particles, without local fields or spin–orbit coupling. The free electrons' damping isn't calculated, but taken as 0.1 eV. The transitions between bands are smeared by 0.1 eV, and their lifetimes, which would smooth peaks and dips, are left out.", "A reflectance is a flat surface's at normal incidence, and the colour is that of its mirror reflection in daylight. They and ε are means over polarisations. The film is free-standing and has that mean ε, and the sunlight is AM1.5G. The sphere is far smaller than the wavelength, and a value for a range is a mean over photon energy.", "The lowest plasmon is taken as the first energy at which ε₁ rises through zero with an ε₂ under 2, or under 5 if that zero is sharp. The strongest peak of energy loss can lie far higher. Over 8 eV ε₁ often grazes zero, so the plasmon can be many eV wide, and another zero could have counted. Its energy hasn't been tested against measurement."], "caution": "The crystal's structure or ground state is in some doubt; see the notes after the results.", "structure": {"origin_choice": 2, "cell": {"a": 3.274, "c": 10.589}, "sites": [["Hf", "2c", 0.25, 0.25, 0.0938], ["Zr", "2c", 0.25, 0.25, 0.4034], ["Rh", "2c", 0.25, 0.25, 0.7533]], "relaxed_in": "r²SCAN", "starting_structure": "a calculated one from the Open Quantum Materials Database"}, "values": {"unscreened_plasma_energy_of_free_electrons_eV": 4.06, "least_unscreened_plasma_energy_over_polarisations_eV": 3.3, "polarisation_of_plasmon_and_onset": "across c", "lowest_plasmon_eV": 13.43, "interband_onset_eV": null, "reflectance_percent": {"450 nm": 52, "550 nm": 60, "633 nm": 57, "650 nm": 57}, "permittivity_at_633_nm": {"ε1": 3.4, "ε2": 28}, "interband_ε2": {"0.5 eV": 76, "0.75 eV": 48, "1 eV": 28, "1.25 eV": 24, "1.5 eV": 25, "2 eV": 28, "3 eV": 17, "5 eV": 9.7}, "colour_CIELAB": {"L*": 81, "a*": -3, "b*": 6, "C*": 7}, "sunlight_absorbed_by_an_opaque_piece_percent": 41, "daylight_through_a_10_nm_film_percent": 18, "width_of_hyperbolic_range_eV": 0.0, "absorption_of_a_small_sphere_in_water_um2_per_um3": {"400 to 700 nm": 13, "700 to 1350 nm": 5.1}, "mean_interband_ε2_from_800_to_2500_nm": 36}, "ground_state": {"method": "r²SCAN", "program": "dft", "energy_above_hull_meV_per_atom": 17, "magnetic_order": "none"}, "notes_on_the_results": {"notes": ["The free electrons' plasma energy is 4.06 eV (4.4 across c and 3.3 along c). The plasmon is given for light polarised across c, where the crystal conducts best. That polarisation's ε₁ first rises through zero at 1.32 eV, but with an ε₂ of 22 that is too damped to count as a plasmon. The lowest zero that is sharp, or has little loss, is the plasmon at 13.43 eV.", "For light polarised across c, the ε₂ of the transitions between bands is already over 1 at 0.3 eV, the lowest energy that is looked at, so no onset is given. A clear window, in which it stays under 1 just above the plasmon, is looked for only where the plasmon lies under 5 eV.", "The absorption of a small sphere of it in water has no strong, clear peak between 0.5 and 5 eV, but rises to 54 μm² per μm³ by 5 eV. The sphere's plasmon needs ε₁ near −3.5 and a small ε₂.", "From 3.29 eV to 4.37 eV, ε₁ is negative for one polarisation and positive for another, and that is the widest of several such stretches. But to count as hyperbolic it has to be larger in size than ε₂ in both, and no such range is 0.05 eV wide. Within that stretch it comes nearest at 3.79 eV, where ε is −1.7 + 12i across c and 1.7 + 12i along c.", "The remaining notes are on the crystal's structure and ground state.", "Another structure of this formula, one built by analogy with a form of HfZrIr, in space group Pnma, lies 12 meV per atom below the crystal."]}, "run_times": {"this_property": ["r²SCAN single point with independent-particle optics (6 atoms, 512 k-points, 128-point k-mesh for the optics, 122 bands, k·p interpolation between the k-points): 53 s on 4 vCPUs (Intel Xeon)."]}}